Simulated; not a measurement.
{"formula": "La4IrSb", "space_group": "P2_1/m", "property": "electric field gradients and quadrupole couplings", "method": {"name": "r²SCAN", "program": "dft", "known_error": "These runs use the DFT code's usual PAW data, as the ground state did."}, "notes": ["The gradients are for atoms at rest. Vzz is the tensor's principal value of largest size. A coupling is the size of eQVzz/h, for the isotope's tabulated quadrupole moment Q (Stone, IAEA, INDC(NDS)-0833, 2021). A site's number counts its element's sites in the structure's order.", "Spin–orbit coupling is left out, which can move the gradients at and beside Ir and Sb. In our tests it moved some heavy elements' by next to nothing, and Bi's in Bi₂Se₃ by over half.", "At La1, La2, La3 and Sb, a coarser mesh of k-points may change the gradient by up to a quarter, or by 0.04 × 10²¹ V/m² where it is small.", "The gradients are those of the magnetic state, whose order, uneven filling of the orbitals or slight distortion can give a site a gradient or an asymmetry that the structure's symmetry forbids. Where it makes a site's atoms differ, the largest is given. An NQR line leaves out the hyperfine field of that order, which would split it."], "caution": "Some of these results are doubtful; see the notes after them.", "structure": {"cell": {"a": 6.682, "b": 7.095, "c": 8.312, "beta": 93.38}, "sites": [["La", "2e", 0.0879, 0.25, 0.0738], ["La", "2e", 0.8512, 0.25, 0.6235], ["La", "4f", 0.4017, 0.5062, 0.7833], ["Ir", "2e", 0.6859, 0.25, 0.9322], ["Sb", "2e", 0.2932, 0.25, 0.449]], "relaxed_in": "r²SCAN", "starting_structure": "a calculated one from the Alexandria database"}, "values": {"sites": {"La1": {"Vzz_1e21_V_per_m2": -12.1, "asymmetry": 0.68, "isotope": "139La", "quadrupole_coupling_size_MHz": 60.5, "highest_NQR_line_MHz": 12.3}, "La2": {"Vzz_1e21_V_per_m2": -6.63, "asymmetry": 0.2, "isotope": "139La", "quadrupole_coupling_size_MHz": 33.0, "highest_NQR_line_MHz": 7.05}, "La3": {"Vzz_1e21_V_per_m2": -11.3, "asymmetry": 0.93, "isotope": "139La", "quadrupole_coupling_size_MHz": 56.3, "highest_NQR_line_MHz": 10.9}, "Ir": {"Vzz_1e21_V_per_m2": 19.3, "asymmetry": 0.85, "Vzz_axis": "at 42° to its shortest bond (to La)", "isotope": "191Ir", "quadrupole_coupling_size_MHz": 380, "highest_NQR_line_MHz": 212}, "Sb": {"Vzz_1e21_V_per_m2": -7.46, "asymmetry": 0.24, "isotope": "121Sb", "quadrupole_coupling_size_MHz": 98.0, "highest_NQR_line_MHz": 29.1}}}, "ground_state": {"method": "r²SCAN", "program": "dft", "energy_above_hull_meV_per_atom": 90, "magnetic_order": "antiferromagnetic"}, "notes_on_the_results": {"notes": ["The gradient at Ir is less sure than the known error says.", "Where the asymmetry is near 1, Vzz's sign and axis say little.", "The remaining notes are on the crystal's structure and ground state.", "DFT often gives a metal weak moments that the real one lacks, so this one's may not be real."]}, "run_times": {"this_property": ["r²SCAN single point with electric field gradients (12 atoms, 480 k-points, spin-polarised): 11 min on 16 vCPUs (Intel Xeon).", "r²SCAN single point with electric field gradients on a coarser k-mesh as a check (12 atoms, 240 k-points, spin-polarised): 3.6 min on 16 vCPUs (Intel Xeon).", "Together these used 4.0 vCPU-hours."]}}